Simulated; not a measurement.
{"formula": "RaLaNiRuO6", "space_group": "I-4", "property": "band gap", "method": {"name": "HSE06, without phonons or spin–orbit coupling", "program": "dft", "known_error": "In our tests on 44 magnetic insulators of 3d metals, HSE06 missed the measured gap, mostly an edge of absorption, by 0.7 eV on average, and was usually too wide."}, "notes": ["Whether the gap is direct is judged in the zone of the magnetic cell, which is twice as large as the crystal's primitive cell and folds its bands.", "Excitations within a partly filled d shell can absorb light far below this gap.", "Spin–orbit coupling, which is left out, may change this gap.", "An atomic sphere holds only a third to three quarters of a 4d or 5d ion's spin.", "The remaining notes are on the crystal's structure and ground state.", "Nearly all the compounds of Ra from which the hull is built are copies of like elements' compounds, so a missing competing phase is likelier than usual.", "The magnetic orders were compared without spin–orbit coupling, which is strong on Ru, and can change which is lowest.", "r²SCAN+U can choose the wrong magnetic order, or give one to a crystal that really has none."], "caution": "Some of these results are doubtful; see the notes after them.", "values": {"band_gap_eV": 2.52, "gap_type": "indirect, but nearly direct", "least_direct_gap_eV": 2.54, "band_gap_with_spin_orbit_eV": null, "sizes_of_the_largest_moments_within_atomic_spheres_μB": {"Ni": 1.72, "Ru": 1.62, "O": 0.18}}, "structure": {"cell": {"a": 5.628, "c": 8.135}, "sites": [["Ra", "2a", 0, 0, 0], ["La", "2b", 0, 0, 0.5], ["Ni", "2c", 0, 0.5, 0.25], ["Ru", "2d", 0, 0.5, 0.75], ["O", "4f", 0, 0.5, 0.5082], ["O", "8g", 0.2007, 0.2151, 0.73]], "relaxed_in": "r²SCAN+U (U = 2.4 eV on Ni)", "starting_structure": "a guess, made by putting other elements into another crystal's structure, with its cell estimated from like compounds, by learned potentials and a fit to DFT's volumes"}, "ground_state": {"method": "r²SCAN+U", "program": "dft", "energy_above_hull_meV_per_atom": 44, "band_gap_eV": 1.3, "band_gap_with_spin_orbit_eV": 1.22, "magnetic_order": "antiferromagnetic"}, "notes_on_the_results": {"notes": ["HSE06 can hold up moments and open a false gap in a compound of a 4d or 5d metal that is really a metal, as many ruthenates and molybdates are.", "HSE06 with spin–orbit coupling isn't set up here for magnets. The change that the coupling makes in r²SCAN+U would leave a gap of 2.44 eV, but what it does to this partly filled shell there needn't hold in HSE06.", "The remaining notes are on the crystal's structure and ground state.", "A non-collinear magnetic order, of which none was calculated, is likely to be lower.", "In its magnetic order, a distortion shifts atoms by up to 0.02 Å, which is averaged out in the structure that is given."]}, "run_times": {"this_property": ["HSE06 single point with band energies (20 atoms, 30 k-points, bands at 7 k-points, spin-polarised): 77 s on 32 vCPUs (Intel Xeon)."]}}